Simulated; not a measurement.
{"formula": "BaNiSn3", "space_group": "I4mm", "property": "Mössbauer parameters", "of": {"nucleus": "119Sn"}, "method": {"name": "r²SCAN", "program": "dft", "known_error": "In our tests its isomer shifts missed 27 measured ones by 0.12 mm/s on average, and its splittings were typically a quarter off, and too large for tin(II)."}, "notes": ["The parameters are for atoms at rest. The splitting has the sign of eQVzz, for the excited nucleus's tabulated quadrupole moment Q of −132 mb (Stone, IAEA, INDC(NDS)-0833, 2021). A site's number counts its element's sites in the structure's order.", "The isomer shift is against CaSnO₃ or SnO₂, from the density at the nucleus by a straight line that is fitted to measured shifts. How well it ranks similar crystals hasn't been tested.", "Spin–orbit coupling is left out, which can move the gradients at and beside Sn. In our tests it moved some heavy elements' by next to nothing, and Bi's in Bi₂Se₃ by over half."], "structure": {"cell": {"a": 4.833, "c": 10.97}, "sites": [["Ba", "2a", 0, 0, 0], ["Ni", "2a", 0, 0, 0.3415], ["Sn", "2a", 0, 0, 0.5738], ["Sn", "4b", 0, 0.5, 0.2511]], "relaxed_in": "r²SCAN", "starting_structure": "a calculated one from the Materials Project"}, "values": {"sites": {"Sn1": {"isomer_shift_mm_per_s": 2.21, "quadrupole_splitting_mm_per_s": 0.65, "Vzz_1e21_V_per_m2": -7.81, "asymmetry": 0, "Vzz_axis": "along c (towards a neighbouring Ni)"}, "Sn2": {"isomer_shift_mm_per_s": 2.21, "quadrupole_splitting_mm_per_s": -1.63, "Vzz_1e21_V_per_m2": 19.7, "asymmetry": 0.12, "Vzz_axis": "at right angles to c"}}, "mean_isomer_shift_mm_per_s": 2.21}, "ground_state": {"method": "r²SCAN", "program": "dft", "energy_above_hull_meV_per_atom": 10, "magnetic_order": "none"}, "notes_on_the_results": {"notes": ["By Löwdin's projections, Sn1's valence shell holds 1.43 s and 2.67 p electrons, of which the p orbital along the axis of Vzz holds 0.95 electrons, and the two across it 0.86 each on average; Sn2's valence shell holds 1.48 s and 2.64 p electrons, of which the p orbital along the axis of Vzz holds 0.72 electrons, and the two across it 0.96 each on average. These counts move charge from anions to cations, so they compare only between sites with like neighbours, and to about 0.03 electron. They can explain a change of tens of percent in a gradient, but no smaller one. In a few test crystals an s electron was worth about +3.6 mm/s of shift, and a p electron −0.4."]}, "run_times": {"this_property": ["r²SCAN single point with electric field gradients, 2 runs (5 atoms): 17 s (1,600 k-points) and 32 s (3,200 k-points) on 4 vCPUs (AMD EPYC).", "r²SCAN single point (5 atoms, 800 k-points): 38 s on 4 vCPUs (AMD EPYC).", "Together these used 5.8 vCPU-minutes."]}}